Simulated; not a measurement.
{"formula": "TiPd14Ag", "space_group": "P4/mmm", "property": "relaxed structure and formation energy", "method": {"name": "r²SCAN", "program": "dft", "known_error": "On alloys and other crystals with few anions or none in our tests, it missed measured formation enthalpies by 0.05 eV per atom and volumes by 1.5% on average. Its competing phases and elements may have used any of our builds. Put on one zero, their energies agreed within 0.13 meV per atom in nine of ten, but about one magnetic run in fifty ended in another state."}, "notes": ["A learned potential took the relaxation's first steps, and DFT finished it. No distortion of lower symmetry was looked for, except any that an order of spins or orbitals brings, so the crystal may be unstable against one.", "The hull is built from a list of measured and predicted phases of these elements, in the same method. Most of those were relaxed by a learned potential and then loosely by DFT, which in a few left the potential's cell as it was.", "In our tests the cohesive energies of 22 transition metals missed by 0.4 eV per atom on average, and a compound carries its elements' errors in proportion.", "The states at the Fermi level are averaged over about 0.1 eV.", "A label such as Pd1 counts that element's sites, in the structure's order.", "The formation energy is relative to ω-Ti (lower in r²SCAN than its usual form), fcc Pd (ferromagnetic in r²SCAN, unlike the real metal; the moments lower that metal by about 10 meV per Pd atom) and fcc Ag.", "Our list of phases has no other structure of this formula, so none was compared."], "values": {"formation_energy_eV_per_atom": -0.189, "energy_above_hull_meV_per_atom": 21, "cohesive_energy_eV_per_atom": 4.25, "band_gap_eV": 0.0, "states_at_fermi_level_per_eV_per_atom": 1.04, "unenhanced_sommerfeld_coefficient_mJ_per_K2_per_mol_of_atoms": 2.46, "density_g_per_cm3": 11.37, "volume_Å3_per_atom": 15.02, "magnetic_order": "none", "dimensions_of_bonding": 3, "is_polar": false, "nearest_neighbours_Å": {"Ti–Pd": 2.72, "Pd–Pd": 2.73, "Pd–Ag": 2.77}, "neighbours": {"Ti": "12 Pd (8 at 2.72 and 4 at 2.78 Å) [cuboctahedron]", "Pd1 and Pd3": "12 Pd at 2.76 to 2.78 Å [cuboctahedron]", "Pd2": "12 Pd (4 at 2.78 and 8 at 2.81 Å) [cuboctahedron]", "Pd4": "8 Pd at 2.74 Å, 2 Ti at 2.78 Å and 2 Ag at 2.78 Å [cuboctahedron]", "Pd5": "1 Ti at 2.72 Å, 10 Pd at 2.73 to 2.84 Å and 1 Ag at 2.77 Å [cuboctahedron]", "Ag": "12 Pd (8 at 2.77 and 4 at 2.78 Å) [cuboctahedron]"}, "shortest_distances_of_other_pairs_Å": {"Ti–Ag": 3.94}, "lowest_mixture_of_other_formulas": [{"formula": "TiPd8", "space_group": "I4/mmm", "share_of_atoms": 0.562, "formation_energy_eV_per_atom": -0.357, "structure_is_by_analogy": true}, {"formula": "Pd", "share_of_atoms": 0.312}, {"formula": "PdAg", "space_group": "R-3m", "share_of_atoms": 0.125, "formation_energy_eV_per_atom": -0.076, "structure_is_from": "the Materials Project"}], "energy_above_that_mixture_meV_per_atom": 21}, "structure": {"cell": {"a": 5.566, "c": 7.758}, "sites": [["Ti", "1a", 0, 0, 0], ["Pd", "1b", 0, 0, 0.5], ["Pd", "1d", 0.5, 0.5, 0.5], ["Pd", "2e", 0, 0.5, 0.5], ["Pd", "2f", 0, 0.5, 0], ["Pd", "8r", 0.2453, 0.2453, 0.2462], ["Ag", "1c", 0.5, 0.5, 0]], "relaxed_in": "r²SCAN", "before_relaxation": {"source": "a calculated one from the Alexandria database", "space_group": "P4/mmm", "cell": {"a": 5.633, "c": 7.815}, "sites": [["Ti", "1a", 0, 0, 0], ["Pd", "1b", 0, 0, 0.5], ["Pd", "1d", 0.5, 0.5, 0.5], ["Pd", "2e", 0, 0.5, 0.5], ["Pd", "2f", 0, 0.5, 0], ["Pd", "8r", 0.245, 0.245, 0.2465], ["Ag", "1c", 0.5, 0.5, 0]]}}, "notes_on_the_results": {"notes": ["No lower state came from starting with parallel or opposed spins."]}, "run_times": {"relaxation_and_ground_state": ["The learned potential PET-MAD, first guess at the structure, which DFT may not use (16 atoms): 5 s on 4 vCPUs (AMD EPYC).", "r²SCAN single point, 16 runs (16 atoms): from 16 s (36 k-points, spin-polarised) to 66 s (150 k-points, spin-polarised, light settings) on 4 vCPUs (Intel Xeon), summing to 11 min.", "r²SCAN single point, 5 runs (16 atoms): from 15 s to 38 s (both of those: 150 k-points, spin-polarised, light settings) on 16 vCPUs (Intel Xeon), summing to 2.1 min.", "r²SCAN relaxation (16 atoms, 150 k-points, 5 steps): 23 s on 16 vCPUs (Intel Xeon).", "r²SCAN single point with band energies (16 atoms, 245 k-points, bands at 100 k-points): 32 s on 16 vCPUs (Intel Xeon).", "Together these used 91 vCPU-minutes."]}}